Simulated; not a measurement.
{"title": "On fluorinated monoclinic ZrO₂(-111), with 18.0 F per nm², one Zr atom takes 1 NMe₂ in exchange for the surface's halide", "sort": "ligand exchange", "process": "A model of a step in thermal atomic layer etching. Materials and reagents are varied systematically, so this pair needn't be a known or workable etch.", "surface": "fluorinated monoclinic ZrO₂(-111), with 18.0 F per nm². The reacting atom is one of the top Zr atoms, chosen for its bonds to F. As prepared it has 5 F and 3 O as neighbours, of which 1 F is terminal. But the starting surface here is a rebuilt form that a search found, 0.85 eV below the prepared one in r²SCAN+rVV10, in which the Zr atom has already come out onto the surface, 6.4 Å from its site, and has 6 F as neighbours. An O and an F have also traded sites 8 Å from that atom, which gives 0.2 eV of that gain.", "notation": "Each energy is that of its equation's right side less the left, so it's negative where energy is released. What isn't in square brackets is a gas. NMe₂ is dimethylamide.", "series": [{"series": "On fluorides and fluorinated surfaces, a metal atom takes 1 NMe₂ in exchange for the surface's halide", "what_changes": "the surface", "here": "fluorinated monoclinic ZrO₂(-111), with 18.0 F per nm²"}, {"series": "On fluorinated monoclinic ZrO₂(-111), with 18.0 F per nm², one Zr atom takes 1 of an anionic ligand in exchange for the surface's halide", "what_changes": "the ligand", "here": "NMe₂"}, {"series": "On fluorinated monoclinic ZrO₂(-111), with 18.0 F per nm², one Zr atom takes one NMe₂ after another", "what_changes": "their number", "here": 1}], "method": {"slab": "The slab was cut from the bulk crystal, with 3 trilayers, of which the lowest is held. Some of the top layer's O were each exchanged for two F, at places that were sought with the learned potential PET-MAD and ranked in r²SCAN+rVV10. That layer is an oxyfluoride, with about a quarter of the F below the surface. Its back has the same ending, which is held too. For this record DFT relaxed all but the 48 held atoms of the slab's 132 (Zr₃₆O₄₈F₄₈), in a periodic cell of 11.97 by 12.18 Å at 114° (1.33 nm²) that is 30 Å high.", "dft": "Plane-wave PAW DFT in our DFT code, with a cutoff of 570 eV (around which the plane waves fade out), the Γ point alone, Gaussian smearing of 0.02 eV and a dipole correction. Each gas is one molecule in a box, at the same cutoff. Structures were converged on r²SCAN+rVV10's own forces, to 0.03 eV/Å unless a doubt says otherwise, by our optimiser, in which a learned potential only chooses the next point. Each energy is then a single point with a search for lower electronic states, magnetic ones included. The values in HSE06-D3(BJ), rev-vdW-DF2, RPBE and ωB97M-V are such single points on r²SCAN+rVV10's structures, and not those methods' own minima or saddles. RPBE has no dispersion term, so can put a state that dispersion binds, as it does a large adsorbed molecule, far too high.", "search": "Each changed surface was searched with the potential PET-MAD-S 1.6, learned from r²SCAN without spin, with D3(BJ) added, in 480 to 768 relaxations from random starts, short hot dynamics, ligands placed anew and hops of anions. Only forms in which every ligand is whole and bonded to the reacting atom, and no other metal atom has moved by over 1.6 Å, were counted. Those counts include a deeper search, from new starts and with more moves of anions, for the starting surface, the surface with 1 NMe₂ on its Zr atom and 1 F fewer and the surface without its Zr atom and 4 F. The prepared surface stays the start unless DFT puts another form over 0.1 eV lower. A further search began from a form of the state before that DFT had relaxed. The vacancy was also searched without the limit on moves, which found nothing over 0.1 eV below the given form. More starts were then made from these states' forms and their relatives' (with other ligands, or more or fewer, on this slab or a like one), and most were first relaxed and ranked with a second learned potential. Such a start led DFT to the given form of [the starting surface], [the surface with 1 NMe₂ on its Zr atom and 1 F fewer] and [the surface without its Zr atom and 4 F]. This record's counts and times leave out that ranking, and the starts that weren't kept. Molecules' shapes and spins were searched with the learned potential OrbMol-v2. DFT relaxed the lowest one or few of each, and its own lowest is given. A lower form may exist."}, "known_errors": ["This sort missed our check against the temperatures at which chlorosilanes and TiCl₄ begin to etch fluoride powders, which tests only an order. Over 17 cases, the energy of an atom's whole removal from one flat face in r²SCAN+rVV10 put 28 of 38 like pairs (74%) in the measured order, where the mark was 75% and chance gives 50%. Those cases rest on seven slabs, and no other ligand or sort of surface was tested.", "A search with twice the effort and another seed led DFT to a form of one of the changed surfaces over 0.1 eV lower in 11 of 46 repeated cases (by up to 1.33 eV). Those repeats were made without any deeper search. On halides, slabs with 1.5 to 2.1 times the atoms changed 12 cases' energies by 0.076 eV on average (2.1% of their mean size), and by at most 0.22. VASP, on the same structures and where it found the same total moments, changed 26 cases' energies by 0.035 eV on average (1.3% of their mean size), and by at most 0.18. A finer k-mesh changed 24 cases' energies by 0.007 eV on average (0.2% of their mean size), and by at most 0.08.", "With two or more ligands on the atom, one search alone can miss a far lower form. ", "Molecules and crystals passed our check of the changes between like cases, against measured or tabulated enthalpies, which include the vibrations that these energies lack. r²SCAN+rVV10's mean errors, with their shares of the enthalpies' mean size, were 0.17 eV (5%) for 19 sublimations of halides, 0.10 eV (9%) for 13 gaseous dimers and adducts, 0.31 eV (33%) for 9 gas reactions that each exchange two to four F for Cl (half of it from InF₃ alone) and 0.33 eV (35%) for 4 reactions that form gaseous acetylacetonates. In the first two groups its values mostly lie above the enthalpies. On r²SCAN+rVV10's structures the four shares were 4, 8, 50 and 52% in HSE06-D3(BJ); 11, 10, 39 and 46% in rev-vdW-DF2; 43, 42, 41 and 53% in RPBE; 4, 5, 35 and 24% in ωB97M-V.", "Energies are electronic ones, extrapolated to no smearing, with no zero-point, thermal or entropy terms and no spin–orbit coupling. They hold for this slab and coverage, and the slab's size wasn't varied for this case.", "These are differences between minima. No barrier was calculated, nor any decomposition of the ligands, and each gas is the one written molecule, though some would condense or form larger ones."], "doubts": ["Some of these results are doubtful; see the notes after them."], "values": [{"quantity": "energy to take up the last ligand from its acid", "definition": "[the starting surface] + HNMe₂ → [the surface with 1 NMe₂ on its Zr atom and 1 F fewer] + HF", "eV": {"r²SCAN+rVV10": 0.78, "HSE06-D3(BJ)": 0.78, "rev-vdW-DF2": 1.0, "ωB97M-V": 0.69}}, {"quantity": "energy for the atom to leave with its ligands", "definition": "[the surface with 1 NMe₂ on its Zr atom and 1 F fewer] → [the surface without its Zr atom and 4 F] + ZrF₃(NMe₂)", "eV": {"r²SCAN+rVV10": 3.01, "HSE06-D3(BJ)": 2.75, "rev-vdW-DF2": 2.18, "RPBE": -0.5, "ωB97M-V": 3.16}, "agreement": "The 4 methods with dispersion agree on the sign, and span 0.98 eV, or 33% of r²SCAN+rVV10's value. RPBE, without dispersion, has the opposite sign to r²SCAN+rVV10."}, {"quantity": "energy for the atom to leave as its plain halide", "definition": "[the starting surface] → [the surface without its Zr atom and 4 F] + ZrF₄", "eV": {"r²SCAN+rVV10": 2.66, "HSE06-D3(BJ)": 2.46, "rev-vdW-DF2": 2.09, "RPBE": 0.89, "ωB97M-V": 2.71}, "agreement": "The 4 methods with dispersion agree on the sign, and span 0.62 eV, or 23% of r²SCAN+rVV10's value. RPBE, without dispersion, has the same sign as r²SCAN+rVV10."}, {"quantity": "energy of the whole removal from this site", "definition": "[the starting surface] + HNMe₂ → [the surface without its Zr atom and 4 F] + ZrF₃(NMe₂) + HF", "eV": {"r²SCAN+rVV10": 3.79, "HSE06-D3(BJ)": 3.53, "rev-vdW-DF2": 3.18, "RPBE": 2.09, "ωB97M-V": 3.85}, "agreement": "The 4 methods with dispersion agree on the sign, and span 0.67 eV, or 18% of r²SCAN+rVV10's value. RPBE, without dispersion, has the same sign as r²SCAN+rVV10."}, {"quantity": "energy to take up the last ligand from another reagent", "definition": "[the starting surface] + Ga(NMe₂)₃ → [the surface with 1 NMe₂ on its Zr atom and 1 F fewer] + GaF(NMe₂)₂", "eV": {"r²SCAN+rVV10": 0.04, "HSE06-D3(BJ)": 0.1, "rev-vdW-DF2": 0.31, "ωB97M-V": -0.01}}, {"quantity": "energy of the whole removal from this site by that reagent", "definition": "[the starting surface] + Ga(NMe₂)₃ → [the surface without its Zr atom and 4 F] + ZrF₃(NMe₂) + GaF(NMe₂)₂", "eV": {"r²SCAN+rVV10": 3.05, "HSE06-D3(BJ)": 2.85, "rev-vdW-DF2": 2.49, "RPBE": 1.18, "ωB97M-V": 3.15}, "agreement": "The 4 methods with dispersion agree on the sign, and span 0.66 eV, or 22% of r²SCAN+rVV10's value. RPBE, without dispersion, has the same sign as r²SCAN+rVV10."}], "notes": ["With 1 NMe₂, 1 of the surface's own O has changed site. That state's energy includes this, on which the methods can differ much.", "With 1 NMe₂, the Zr atom has moved 6.5 Å from its place in the rebuilt surface."], "states": {"about": "All of these are r²SCAN+rVV10's, unless a key names another method. An atom's number is its place in the cell, and a bonded neighbour is any atom within about 1.3 times the sum of the covalent radii. A slab's gap and edges are those of the whole thin slab at its k-points, surface states and underside included, so they aren't the material's own. Where a molecule has no bound empty level, its LUMO is a state of its box. The dipole is the whole cell's, and is positive where its positive end is on top. Numbers differ from state to state. Positions are those of the reacting atom, its ligands and their bonded neighbours, or of the atoms around a vacancy, with the vacuum along +z.", "each": [{"state": "the starting surface", "formula": "Zr₃₆O₄₈F₄₈", "other_starts_relaxed_by_dft_lie_higher_by_eV": [0.19, 0.33, 0.33, 0.37, 0.37, 0.43, 0.43, 0.85], "bonded_neighbours_Å": {"Zr112": "F128 1.89, F131 1.89, F95 1.90, F124 2.22, F130 2.22, F127 2.24"}, "bonds_that_tie_it_to_the_surface_Å": {"Zr112": [2.22, 2.22, 2.24]}, "bader_charges_e": {"Zr112": 2.82}, "gap_eV": {"r²SCAN+rVV10": 4.6, "HSE06-D3(BJ)": 5.74}, "band_edges_from_the_vacuum_eV": {"r²SCAN+rVV10": {"highest_filled": -9.79, "lowest_empty": -5.18}, "HSE06-D3(BJ)": {"highest_filled": -10.65, "lowest_empty": -4.91}}, "dipole_e_Å": -0.2, "positions_Å": "F95 0.27 -3.77 18.82; Zr112 -0.48 -2.16 18.16; F124 -1.20 -0.70 16.65; F127 0.88 -2.41 16.40; F128 -1.99 -1.82 19.26; F130 -1.85 -3.40 16.92; F131 0.73 -0.84 18.77"}, {"state": "the surface with 1 NMe₂ on its Zr atom and 1 F fewer", "formula": "Zr₃₆C₂H₆NO₄₈F₄₇", "other_starts_relaxed_by_dft_lie_higher_by_eV": [0.13, 0.34, 0.38, 0.51, 0.59, 1.05, 1.05, 1.19, 1.2], "bonded_neighbours_Å": {"Zr111": "F131 1.89, F127 2.00, F124 2.05, F120 2.16, N132 2.15, O108 2.34, C133 2.79"}, "bonds_that_tie_it_to_the_surface_Å": {"Zr111": [2.0, 2.05, 2.16, 2.34]}, "ligands'_bonds_to_metal_atoms_Å": ["NMe₂: N132–Zr111 2.15, N132–Zr113 2.37"], "rise_from_its_starting_place_Å": -0.82, "bader_charges_e": {"Zr111": 2.73, "N132": -1.26, "sum over the ligands": -0.45}, "gap_eV": {"r²SCAN+rVV10": 3.67, "HSE06-D3(BJ)": 4.67}, "band_edges_from_the_vacuum_eV": {"r²SCAN+rVV10": {"highest_filled": -7.73, "lowest_empty": -4.06}, "HSE06-D3(BJ)": {"highest_filled": -8.47, "lowest_empty": -3.79}}, "dipole_e_Å": 0.62, "positions_Å": "O108 -6.19 1.49 15.05; Zr111 -5.72 1.69 17.34; Zr113 -7.67 -0.23 15.08; F120 -4.35 3.05 16.36; F124 -6.94 3.25 16.82; F127 -4.23 0.63 16.53; F131 -5.44 1.93 19.20; N132 -7.35 0.29 17.37; C133 -6.71 -0.76 18.22; C134 -8.51 0.85 18.14; H135 -7.08 -1.76 17.97; H136 -5.62 -0.81 18.06; H137 -6.89 -0.56 19.27; H138 -9.22 0.06 18.36; H139 -8.16 1.27 19.09; H140 -9.02 1.62 17.57"}, {"state": "HNMe₂", "formula": "C₂H₇N", "bonded_neighbours_Å": {"H1": "N2 1.01"}, "bader_charges_e": {"H1": 0.34, "N2": -1.03}}, {"state": "HF", "formula": "HF", "bonded_neighbours_Å": {"H1": "F2 0.92"}, "bader_charges_e": {"H1": 0.72, "F2": -0.72}}, {"state": "the surface without its Zr atom and 4 F", "formula": "Zr₃₅O₄₈F₄₄", "other_starts_relaxed_by_dft_lie_higher_by_eV": [0.06, 0.09, 0.1, 0.12, 0.15, 1.17, 1.21, 1.3, 1.33, 1.37], "bonded_neighbours_Å": {"F123": "Zr105 1.89", "F126": "Zr111 1.89", "F121": "Zr102 1.89", "Zr105": "F123 1.89, F99 2.23, O92 2.12, O109 2.15, O89 2.19, O86 2.23, O79 2.25", "F124": "Zr106 1.90", "Zr112": "F127 1.88, F117 2.12, F100 2.24, F114 2.41, O85 2.06, O109 2.15, O89 2.16", "Zr106": "F124 1.90, F119 2.19, O88 2.11, O108 2.13, O85 2.16, O91 2.25, O80 2.30"}, "gap_eV": {"r²SCAN+rVV10": 4.55, "HSE06-D3(BJ)": 5.69}, "dipole_e_Å": 0.01, "positions_Å": "Zr105 8.45 9.46 14.56; Zr106 14.61 13.20 14.60; Zr112 11.37 10.92 15.24; F121 5.50 10.90 16.69; F123 8.24 9.57 16.44; F124 14.81 12.93 16.47; F126 4.81 7.33 17.01"}, {"state": "ZrF₃(NMe₂)", "formula": "ZrC₂H₆NF₃", "bonded_neighbours_Å": {"Zr1": "F4 1.91, F3 1.92, F2 1.92, N5 2.01"}, "bader_charges_e": {"Zr1": 2.63, "F2": -0.71, "F3": -0.71, "F4": -0.71, "N5": -1.27}, "homo_lumo_gap_eV": {"r²SCAN+rVV10": 4.39, "HSE06-D3(BJ)": 5.42}, "positions_Å": "Zr1 7.83 9.22 9.49; F2 7.22 10.72 8.47; F3 6.27 8.32 10.16; F4 9.07 9.70 10.86; N5 8.75 7.96 8.23; C6 10.10 7.44 8.19; C7 7.91 7.48 7.14; H8 10.61 7.73 7.26; H9 10.11 6.35 8.25; H10 10.68 7.83 9.03; H11 8.32 7.77 6.16; H12 6.90 7.90 7.21; H13 7.81 6.39 7.16"}, {"state": "ZrF₄", "formula": "ZrF₄", "bonded_neighbours_Å": {"Zr1": "F5 1.90, F3 1.90, F2 1.90, F4 1.90"}, "bader_charges_e": {"Zr1": 2.75, "F5": -0.69}}, {"state": "Ga(NMe₂)₃", "formula": "GaC₆H₁₈N₃", "bonded_neighbours_Å": {"Ga1": "N11 1.81, N20 1.81, N2 1.81"}, "bader_charges_e": {"Ga1": 1.65, "N20": -1.27}}, {"state": "GaF(NMe₂)₂", "formula": "GaC₄H₁₂N₂F", "bonded_neighbours_Å": {"Ga1": "F2 1.76, N3 1.79, N12 1.79"}, "bader_charges_e": {"Ga1": 1.75, "F2": -0.75, "N12": -1.28}}]}, "notes_on_the_results": {"doubts": ["In the surface with 1 NMe₂ on its Zr atom and 1 F fewer, 3 atoms that lay over 6 Å from the site have moved by over 0.9 Å, so its energy includes a wider rearrangement, and may depend on the cell."]}, "run_times": ["r²SCAN+rVV10 relaxation in our DFT code, with the learned potential PET-MAD choosing the steps, 40 runs (127 to 140 atoms): 41 to 302 s each on 16 vCPUs (AMD EPYC, AMD EPYC 9755, Intel Xeon, Intel Xeon 6975P-C).", "r²SCAN+rVV10 single point in our DFT code, with a search for lower electronic states, 40 runs (127 to 140 atoms): 79 to 359 s each on 16 vCPUs (AMD EPYC, AMD EPYC 9755, Intel Xeon).", "search for low forms with the learned potential PET-MAD and D3(BJ), 9 runs (127 to 140 atoms): 1,252 to 5,855 s each on 16 vCPUs (AMD EPYC, Intel Xeon).", "search for low forms with the learned potential PET-MAD and D3(BJ), 2 runs (132 atoms): 2,909 to 4,368 s each on 32 vCPUs (AMD EPYC, Intel Xeon).", "rev-vdW-DF2 single point in our DFT code, with a search for lower electronic states, 4 runs (127 to 140 atoms): 92 to 159 s each on 16 vCPUs (AMD EPYC 9755).", "RPBE single point in our DFT code, with a search for lower electronic states, 4 runs (127 to 140 atoms): 79 to 93 s each on 16 vCPUs (AMD EPYC 9755).", "HSE06-D3(BJ) single point in our DFT code, with a search for lower electronic states, 4 runs (127 to 140 atoms): 18 to 23 s each on one H100.", "ωB97M-V single point in our DFT code, with a search for lower electronic states, 4 runs (127 to 140 atoms): 46 to 73 s each on one H100.", "search for a molecule's low forms with the learned potential OrbMol-v2, 6 runs (2 to 28 atoms): 13 to 105 s each on 8 vCPUs (AMD EPYC, Intel Xeon).", "r²SCAN+rVV10 relaxation of a molecule in our DFT code, with the learned potential OrbMol-v2 choosing the steps, 6 runs (2 to 28 atoms): 12 to 77 s each on 16 vCPUs (AMD EPYC, Intel Xeon).", "r²SCAN+rVV10 single point of a molecule in our DFT code, with a search for lower electronic states, 4 runs (2 to 13 atoms): 32 to 188 s each on 8 vCPUs (AMD EPYC, Intel Xeon).", "rev-vdW-DF2 single point of a molecule in our DFT code, with a search for lower electronic states, 4 runs (2 to 13 atoms): 18 to 127 s each on 8 vCPUs (AMD EPYC, Intel Xeon).", "RPBE single point of a molecule in our DFT code, with a search for lower electronic states, 4 runs (2 to 13 atoms): 9 to 62 s each on 8 vCPUs (AMD EPYC, Intel Xeon).", "HSE06-D3(BJ) single point of a molecule in our DFT code, with a search for lower electronic states, 2 runs (2 to 10 atoms): 19 to 29 s each on 8 vCPUs (AMD EPYC).", "ωB97M-V single point of a molecule in our DFT code, with a search for lower electronic states, 2 runs (2 to 10 atoms): 66 to 83 s each on 8 vCPUs (AMD EPYC).", "HSE06-D3(BJ) single point of a molecule in our DFT code, with a search for lower electronic states (13 atoms): 93 s on 16 vCPUs (Intel Xeon).", "ωB97M-V single point of a molecule in our DFT code, with a search for lower electronic states (13 atoms): 299 s on 16 vCPUs (AMD EPYC 9755).", "HSE06-D3(BJ) single point of a molecule in our DFT code, with a search for lower electronic states, 3 runs (5 to 28 atoms): 12 to 15 s each on one H200.", "ωB97M-V single point of a molecule in our DFT code, with a search for lower electronic states, 3 runs (5 to 28 atoms): 14 to 29 s each on one H200.", "r²SCAN+rVV10 single point of a molecule in our DFT code, with a search for lower electronic states, 2 runs (20 to 28 atoms): 36 to 44 s each on 16 vCPUs (AMD EPYC).", "rev-vdW-DF2 single point of a molecule in our DFT code, with a search for lower electronic states, 2 runs (20 to 28 atoms): 24 s each on 16 vCPUs (AMD EPYC).", "RPBE single point of a molecule in our DFT code, with a search for lower electronic states, 2 runs (20 to 28 atoms): 15 to 16 s each on 16 vCPUs (AMD EPYC)."]}